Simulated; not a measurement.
{"formula": "Zr4C2Se", "space_group": "R-3m", "property": "plasma frequency and Fermi velocity", "method": {"name": "r²SCAN", "program": "The DFT code and BoltzTraP2 26.3.1", "known_error": "In our tests on 28 metals, its plasma frequencies missed the measured ones by 13% in the median and were mostly too high, most of all in the magnets Fe and FeSn, at 1.7 and 2.6 times the measured."}, "notes": ["BoltzTraP2 interpolated the bands from 484 irreducible k-points. The sums over the Fermi surface are at 300 K, without spin–orbit coupling. The plasma frequency is Drude's, unscreened. All electrons are taken to have one mean free path λ, which isn't calculated. Correlations that make electrons heavier are left out.", "These are the figures of the magnetic order that is given, and can change much with that order."], "caution": "The crystal's structure or ground state is in some doubt; see the notes after the results.", "structure": {"cell": {"a": 3.422, "c": 35.119}, "sites": [["Zr", "6c", 0, 0, 0.1265], ["Zr", "6c", 0, 0, 0.2769], ["C", "6c", 0, 0, 0.4234], ["Se", "3a", 0, 0, 0]], "relaxed_in": "r²SCAN", "starting_structure": "a calculated one from the Alexandria database"}, "values": {"plasma_frequency_eV": 2.14, "rms_fermi_velocity_1e5_m_per_s": 2.96, "resistivity_times_mean_free_path_1e-16_ohm_m2": 37.3, "lowest_plasma_frequency_eV": 0.93, "highest_plasma_frequency_eV": 2.54, "resistivity_times_mean_free_path_along_best_axis_1e-16_ohm_m2": 27.3, "resistivity_times_mean_free_path_along_worst_axis_1e-16_ohm_m2": 138, "spin_polarisation_of_current_percent": 24}, "ground_state": {"method": "r²SCAN", "program": "dft", "energy_above_hull_meV_per_atom": 56, "magnetic_order": "ferromagnetic", "kind_of_order_is_decided_in_this_method": false}, "notes_on_the_results": {"notes": ["The plasma frequency is 2.54 eV in the ab plane and 0.93 along c, with a root mean square of 2.14.", "The resistivity times λ is 27.3 × 10⁻¹⁶ Ω m² in the ab plane and 138 along c, with a harmonic mean of 37.3.", "The mean plasma frequency is 1.69 eV for the majority spin and 1.32 eV for the minority spin, which add in squares. In these sums the two spins have 0.30 and 0.04 states per eV and atom, with root-mean-square velocities of 2.51 and 5.03 × 10⁵ m/s. With one relaxation time, the current's spin polarisation is 24%, in favour of the majority spin.", "The remaining notes are on the crystal's structure and ground state.", "The magnetic order is undecided, since a rougher run with opposed spins, which are slight within the atomic spheres, ended near or below parallel spins and wasn't followed up. DFT often gives a metal weak moments that the real one lacks, so this one's may not be real."]}, "run_times": {"this_property": ["r²SCAN single point with band energies, 5 runs (7 atoms, 1,024 k-points, spin-polarised): from 11 s (bands at 72 k-points) to 23 s (bands at 320 k-points) on 16 vCPUs (AMD EPYC), summing to 81 s.", "BoltzTraP2, band interpolation and Boltzmann transport, 3 runs (7 atoms): from 6 s (6 bands, 72 irreducible k-points) to 7 s (8 bands, 484 irreducible k-points) on 4 vCPUs (AMD EPYC), summing to 19 s.", "Together these used 23 vCPU-minutes."]}}